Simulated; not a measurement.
{"formula": "PtSi3As2", "space_group": "P1", "property": "point defect", "of": {"defect": "P on As's site", "site": ["As", "1a", 0.9402, 0.5613, 0.5942]}, "method": {"name": "r²SCAN supercell at one k-point, searched from several starting structures in PBEsol, corrected for its size, and set against HSE06's band edges", "program": "VASP 6.6.1, with our DFT code for the band edges and the permittivity, and pydefect 0.10.1 for the correction"}, "notes": ["An electron that might trap itself beside it wasn't sought. Only the nearest neighbours are listed, so longer bonds may be left out."], "structure": {"cell": {"a": 4.981, "b": 5.672, "c": 8.334, "alpha": 91.86, "beta": 93.25, "gamma": 108.06}, "sites": [["Pt", "1a", 0, 0, 0], ["Pt", "1a", 0.1417, 0.277, 0.428], ["Si", "1a", 0.1945, 0.7468, 0.8361], ["Si", "1a", 0.3239, 0.0518, 0.2341], ["Si", "1a", 0.4845, 0.312, 0.6563], ["Si", "1a", 0.7251, 0.6182, 0.102], ["Si", "1a", 0.8125, 0.2491, 0.1872], ["Si", "1a", 0.8188, 0.9044, 0.5021], ["As", "1a", 0.3373, 0.4081, 0.9124], ["As", "1a", 0.4394, 0.6853, 0.3144], ["As", "1a", 0.6402, 0.9866, 0.7515], ["As", "1a", 0.9402, 0.5613, 0.5942]], "relaxed_in": "r²SCAN", "starting_structure": "a calculated one from the Alexandria database"}, "values": {"host_band_gap_eV": 0.76, "stable_charges": [0], "transition_levels": [], "formation_energy_with_fermi_level_at_valence_band_top_eV": {"0": -0.02}, "formation_energy_with_fermi_level_in_mid_gap_eV": -0.02, "growth_for_these_energies": {"favours_the_defect": "most", "chemical_potentials_from_elements_at_0_K_eV": {"P": -0.63, "As": -0.25}, "in_equilibrium_with": ["solid PtSi₃P₂ from the Materials Project"]}}, "ground_state": {"method": "r²SCAN", "program": "our DFT code", "energy_above_hull_meV_per_atom": 0, "magnetic_order": "none"}, "notes_on_the_results": {"notes": ["Charges from +2 to −2 were calculated, in a supercell of 48 atoms whose images lie 10.0 Å apart. There, at one mean-value k-point, away from Γ, VASP relaxed 17 defect structures with PBEsol, and then, with r²SCAN, the best at each charge that the defect held. A relaxation stops, often at its first step in the second functional, once it is predicted to gain under 4 meV more in the first or 8 meV in the second, and that gain is counted. One that runs out of steps may have up to 50 meV left. The size correction (after Kumagai and Oba) uses a static permittivity of 19 to 22 by axis. Of three sites it is on the one that is lowest at a charge of 0, by 0.06 and 0.17 eV in PBEsol. Its other charges were started only there, and on another site its levels may differ. Of the four sites that As has, only three were calculated.", "Aligned by the mean electrostatic potential, HSE06's valence-band top lies 0.18 eV below r²SCAN's, and its conduction-band bottom 0.07 eV above r²SCAN's, whose gap is 0.51 eV with the supercell's settings. These values leave out spin–orbit coupling, which hardly changes the ground state's gap. Unless it is said below, a deep level stays put while those edges move, so its depth changes by that edge's shift.", "The defect is neutral at every Fermi level, with no level in the gap.", "At a charge of 0, it has 3 Si at 2.28 Å and 1 Pt at 2.50 Å, where As had 3 Si at 2.36 Å and 1 Pt at 2.56 Å.", "When neutral it costs about nothing, so it mixes freely with the host.", "The remaining notes are on the crystal's structure and ground state.", "At its size, the gap in r²SCAN is typically 20 to 40% too narrow, by our tests, and can be under half the real one."], "on_the_method": {"known_error": "This sort of defect wasn't checked systematically, but donors' levels deeper than 0.1 eV were 0.4 eV from measured ones on average, and anion vacancies' 0.6 eV; formation energies were 0.5 eV off for Schottky and Frenkel pairs, nearly all in halides, and a like calculation of neutral oxygen vacancies was 0.8 eV off."}}, "run_times": {"this_property": ["Our DFT code, r²SCAN single point (12 atoms, 48 k-points): 9 s on 4 vCPUs (AMD EPYC).", "Our DFT code, HSE06 single point with band energies (12 atoms, 80 k-points, bands at 9 k-points): 7.0 min on 16 vCPUs (Intel Xeon).", "Our DFT code, r²SCAN single point with band energies (12 atoms, 90 k-points, bands at 4 k-points): 41 s on 4 vCPUs (Intel Xeon).", "Our DFT code, r²SCAN DFPT Γ-point phonons, permittivity and Born charges with their ground state (12 atoms, 120 k-points, further k-points of its own for the field's response): 4.0 min on 16 vCPUs (AMD EPYC).", "pydefect, finite-size charge corrections, 12 runs: 2 to 3 s each on 4 vCPUs (AMD EPYC), summing to 26 s.", "Its runs, timed or not, include those on the perfect crystal, and any on an element, but not those behind its hull of competing phases."]}}